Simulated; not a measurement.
{"material": "amorphous Ta₇₄Ge₂₆ oxide", "nominal_atomic_percent": {"Ge": 7.72, "O": 70.33, "Ta": 21.96}, "how_its_cells_were_made": "The learned potential PET-MAD-S 1.6 cooled 6 melts of about 100 atoms (starting temperature 4100 to 4500 K) at 91 to 98 K/ps, with its pressure corrected to DFT's, to 45% of their starting temperature, and then to 300 K in a few ps. VASP, in r²SCAN+rVV10 without spin, then relaxed each glass's atoms and volume at 0 K. Springs kept the hot anions from pairing. So fast a quench leaves more disorder than a real glass has, and the composition may really crystallise or unmix.", "cell": "Number 6 of 6. One cell's values scatter about the glass's.", "atoms_in_the_cell": {"Ge": 8, "O": 71, "Ta": 22}, "structure": {"method": "A learned potential's quench, last relaxed in r²SCAN+rVV10 by our DFT code.", "cubic_cell_side_angstrom": 11.367, "positions_angstrom": {"Ge": [[6.1, 2.59, 6.12], [2.84, 10.05, 6.93], [7.03, 3.4, 0.05], [6.11, 3.87, 3.33], [1.54, 5.54, 9.9], [0.43, 0.78, 6.21], [8.42, 3.8, 8.13], [2.44, 6.87, 1.22]], "O": [[5.57, 2.38, 7.89], [10.14, 3.8, 7.82], [3.16, 2.08, 1.73], [8.67, 8.9, 10.53], [6.03, 8.24, 1.77], [3.15, 3.47, 7.29], [0.06, 2.19, 2.32], [6.22, 3.04, 1.77], [10.35, 7.11, 3.9], [3.33, 8.3, 1.45], [1.41, 6.75, 11.16], [6.49, 7.17, 6.02], [2.89, 4.43, 10.13], [8.31, 3.62, 9.87], [6.29, 6.15, 0.0], [4.12, 10.95, 6.26], [7.56, 5.25, 7.76], [4.47, 2.17, 5.38], [7.01, 3.22, 4.66], [6.5, 7.24, 8.92], [10.21, 11.32, 1.98], [10.29, 11.12, 10.87], [5.41, 4.41, 6.24], [6.66, 5.55, 3.06], [4.55, 10.26, 2.94], [3.25, 9.58, 8.57], [1.24, 6.82, 2.47], [7.74, 10.61, 1.38], [3.15, 10.43, 0.09], [1.45, 0.28, 1.58], [6.13, 9.87, 4.78], [3.33, 5.8, 5.48], [9.19, 6.12, 10.15], [8.98, 0.26, 4.65], [7.34, 1.69, 11.34], [9.2, 7.69, 7.7], [4.19, 7.1, 7.56], [10.55, 5.36, 1.26], [7.92, 2.49, 7.05], [3.99, 7.1, 10.15], [1.32, 1.4, 10.76], [10.22, 0.75, 6.98], [0.07, 4.64, 10.05], [5.42, 3.64, 10.73], [0.35, 0.68, 4.43], [1.34, 10.93, 7.02], [5.87, 9.3, 7.66], [1.7, 6.37, 8.38], [5.4, 9.3, 10.66], [2.02, 3.12, 4.18], [8.11, 10.34, 7.13], [0.83, 2.44, 6.55], [5.94, 1.07, 3.32], [8.44, 1.81, 2.48], [2.62, 8.56, 6.04], [3.01, 0.45, 4.07], [10.78, 8.77, 1.27], [3.73, 1.65, 9.93], [0.35, 7.55, 6.3], [8.13, 4.58, 0.8], [10.24, 2.63, 0.09], [9.69, 5.43, 5.85], [5.13, 0.3, 0.84], [4.96, 4.97, 8.83], [8.68, 8.56, 5.27], [3.64, 5.59, 1.1], [1.07, 5.07, 6.03], [4.43, 4.16, 3.71], [8.74, 7.36, 1.65], [6.51, 0.83, 5.85], [10.17, 2.94, 4.69]], "Ta": [[4.64, 9.62, 1.17], [4.58, 5.48, 10.81], [4.79, 8.58, 9.05], [8.34, 7.49, 9.32], [11.01, 3.9, 6.13], [7.02, 6.7, 1.65], [7.01, 9.01, 6.11], [9.95, 1.46, 3.44], [9.96, 7.24, 5.85], [6.79, 0.92, 1.63], [5.76, 5.94, 7.27], [4.88, 0.05, 4.54], [1.9, 1.52, 3.07], [10.73, 7.05, 2.13], [9.87, 4.46, 11.11], [2.21, 6.79, 6.62], [4.17, 3.13, 8.8], [8.43, 0.6, 6.38], [9.42, 9.96, 0.68], [3.06, 0.89, 0.19], [11.26, 1.09, 0.56], [3.38, 3.84, 5.27]]}}, "density": {"method": "The volume that VASP's r²SCAN+rVV10 gave after the learned potential's quench.", "known_error": "It was 4% from the measured density (root mean square) in 45 oxide glasses and dense films.", "g_per_cm3": 6.44}, "thermal_conductivity": {"method": "Calculated by the harmonic theory of Allen and Feldman, in r²SCAN+rVV10 without spin, by our plane-wave PAW DFT code. That relaxed the cell's atoms again at its volume, to 0.003 eV/Å, and found its force constants by perturbation theory, at 500 eV and Γ. They were interpolated to 4×4×4 wavevectors, with the long-ranged forces of the Born charges. A mode's diffusivity sums its couplings to the others by the heat flux, and we gave that sum's delta function a Gaussian's standard deviation of 1.1 meV, which is four spacings of the lower half of the modes. The modes have Bose–Einstein statistics, and the structure is frozen at every temperature. Anharmonicity, the long free paths of sound waves, any electrons' heat and a film's interfaces are left out.", "known_error": "It usually reads low, and it failed its check on films. For about 55 bulk oxide glasses at room temperature, it gave a median 0.8 of the measured value, and 0.65 to 1.1 for eight in ten. About a quarter of those were measured as diffusivities, which we multiplied by our own heat capacities. For 19 oxide and nitride films the median was 0.8 too, but that range was 0.5 to 1.6, and it predicted the changes between one laboratory's films no better than assuming none. In–Zn and In–Ga–Zn oxides read 0.45 to 0.75, and no oxide of Hf or Zr could be checked. Other temperatures are nearly unchecked, and the cold values can be much lower still, as Si₃N₄'s was at 100 K.", "cautions": ["Some of these results are doubtful; see the notes after them."], "at_300_k_w_per_m_k": 0.594, "along_x_y_and_z_at_300_k_w_per_m_k": [0.643, 0.562, 0.577], "by_temperature_w_per_m_k": {"100 K": 0.326, "150 K": 0.429, "200 K": 0.501, "250 K": 0.554, "300 K": 0.594, "400 K": 0.647, "500 K": 0.679, "600 K": 0.699}, "notes_on_the_results": {"cautions": ["In this cell, some interpolated modes away from Γ are imaginary, and are left out."]}}, "dielectric_response": {"method": "Perturbation theory in r²SCAN+rVV10 by our DFT code, on a shifted 2×2×2 mesh, with the ions' part from the harmonic modes at Γ. One soft mode can dominate that part in a cell.", "known_error": "These weren't themselves checked against measurements. In 356 oxide cells both constants were a median 2% above those of a method in VASP, whose static constant erred by about 25% against measured oxides. That one was 1.6 to 1.8 times too high for five of nine films with much La or Zr, and only 0.4 to 0.6 of the four highest measured constants, those of Nb₂O₅, SrTa₂O₆, LaLuO₃ and a bismuth borate.", "electronic_dielectric_constant": 3.8, "static_dielectric_constant": 15.3, "mean_born_charges_e": {"Ge": 3.9, "O": -2.3, "Ta": 6.02}}, "run_times": ["r²SCAN+rVV10 relaxation, perturbation theory with a field and Allen–Feldman sums in our DFT code (101 atoms): 643 s on 16 vCPUs (AMD EPYC)."]}